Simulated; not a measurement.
{"formula": "BaLaCuO3", "space_group": "Cmcm", "property": "phonon spectrum", "method": {"name": "harmonic phonons by finite displacements in r²SCAN", "program": "Our DFT code for the forces and phonopy 4.13 for the interpolation, with our own scripts for the force constants and sums", "known_error": "In our tests of r²SCAN, 11 of 136 crystals with a measured structure had an imaginary mode, and in 7 crystals whose lowest mode was at 20i to 73i cm⁻¹, VASP's lay within 9 cm⁻¹ of it."}, "notes": ["The force constants are from frozen waves at 6 distinct wavevectors, on a superlattice that is at least 7 Å across.", "The LO–TO splitting is from Born charges and ε∞ found by perturbation theory in our DFT code with r²SCAN.", "The optical frequencies at Γ are without the shift of the longitudinal modes.", "The zone's boundary is listed only where a wave doubles the cell.", "The dispersion's lines are in the reciprocal axes of the conventional cell, and run from Γ up to the wave that doubles the primitive cell. A point with * is interpolated, which is least sure for the lowest branches, and can make a real mode imaginary. At ζ = 0 the longitudinal modes have their shift for that direction. On a superlattice under 10 Å across, a low mode with * can be off by half or more, as one was in our test of HfVGe.", "A negative frequency is an imaginary one.", "Wavevectors q are in the reciprocal axes of the conventional cell. After ≡ comes the shortest equivalent one.", "The remaining notes are on the crystal's structure and ground state.", "r²SCAN binds monovalent Cu in oxides too weakly against divalent Cu and the metal, by about 0.1 eV for each Cu atom in our test against measurement. So it makes Cu₂O unstable against CuO and Cu, though the real one is stable.", "r²SCAN puts Cu's and Ag's filled d levels too high, so such a compound's gap is typically 0.8 to 1.5 eV too narrow, and can close."], "caution": "Some of these results are doubtful; see the notes after them.", "structure": {"cell": {"a": 3.969, "b": 13.533, "c": 8.491}, "sites": [["Ba", "4c", 0, 0.3051, 0.25], ["La", "4a", 0, 0, 0], ["Cu", "4c", 0, 0.6123, 0.25], ["O", "4c", 0, 0.9215, 0.25], ["O", "8f", 0, 0.3862, 0.5395]], "relaxed_in": "r²SCAN", "starting_structure": "a calculated one from the Alexandria database"}, "values": {"has_imaginary_modes": true, "most_imaginary_frequency_cm-1": -35, "most_imaginary_at": "q = (1, 0, 0) ≡ (0, 1, 0)", "highest_frequency_cm-1": 710, "optical_frequencies_at_gamma_cm-1": [-17, 77, 77, 86, 96, 105, 106, 120, 125, 130, 135, 135, 152, 158, 175, 188, 191, 223, 238, 251, 272, 283, 286, 290, 291, 320, 322, 386, 474, 610, 639, 643, 658], "highest_longitudinal_frequency_at_gamma_cm-1": 710, "frequencies_at_zone_boundary_cm-1": {"q = (1, 0, 0) ≡ (0, 1, 0)": [-35, 33, 51, 64, 70, 71, 79, 86, 90, 105, 116, 128, 128, 130, 146, 154, 159, 179, 195, 219, 227, 244, 254, 266, 268, 284, 294, 300, 322, 400, 425, 474, 617, 626, 645, 655], "q = (0, 0, 1/2)": [15, 15, 43, 43, 88, 88, 91, 91, 93, 93, 128, 128, 134, 134, 151, 151, 177, 177, 191, 191, 215, 215, 266, 266, 284, 284, 296, 296, 344, 344, 460, 460, 614, 614, 694, 694], "q = (1, 0, 1/2) ≡ (0, 1, 1/2)": [51, 51, 53, 53, 67, 67, 85, 85, 88, 88, 129, 129, 132, 132, 152, 152, 178, 178, 193, 193, 235, 235, 264, 264, 287, 287, 298, 298, 345, 345, 467, 467, 613, 613, 669, 669], "q = (1/2, 1/2, 0)": [63, 64, 74, 84, 91, 98, 100, 114, 119, 122, 129, 129, 130, 137, 138, 168, 177, 188, 190, 196, 232, 234, 263, 264, 271, 282, 289, 323, 328, 349, 377, 484, 605, 614, 642, 643], "q = (1/2, 1/2, 1/2)": [70, 70, 86, 86, 93, 93, 97, 97, 122, 122, 125, 125, 129, 129, 164, 164, 175, 175, 220, 220, 229, 229, 260, 260, 274, 274, 292, 292, 337, 337, 444, 444, 600, 600, 655, 655]}, "dispersion_cm-1": {"(ζ, 0, 0)": {"ζ = 0": [-17, 0, 0, 0, 77, 77, 86, 96, 105, 106, 120, 125, 135, 135, 150, 152, 158, 175, 188, 191, 223, 251, 272, 274, 286, 290, 291, 320, 322, 386, 407, 474, 610, 639, 643, 658], "ζ = 1/2*": [63, 67, 71, 83, 91, 96, 104, 114, 119, 122, 126, 129, 129, 138, 139, 168, 178, 185, 188, 202, 230, 235, 260, 264, 278, 282, 286, 323, 329, 346, 379, 484, 605, 614, 642, 643], "ζ = 1": [-35, 33, 51, 64, 70, 71, 79, 86, 90, 105, 116, 128, 128, 130, 146, 154, 159, 179, 195, 219, 227, 244, 254, 266, 268, 284, 294, 300, 322, 400, 425, 474, 617, 626, 645, 655]}, "(0, ζ, 0)": {"ζ = 0": [-17, 0, 0, 0, 77, 77, 86, 96, 105, 115, 120, 125, 130, 135, 135, 152, 158, 175, 188, 199, 223, 238, 259, 272, 283, 286, 290, 291, 320, 386, 434, 474, 610, 639, 643, 658], "ζ = 1/2*": [-26, 22, 36, 38, 74, 78, 82, 88, 92, 118, 121, 126, 130, 131, 137, 154, 159, 177, 197, 206, 221, 240, 256, 270, 278, 284, 292, 296, 321, 392, 430, 474, 612, 634, 644, 656], "ζ = 1": [-35, 33, 51, 64, 70, 71, 79, 86, 90, 105, 116, 128, 128, 130, 146, 154, 159, 179, 195, 219, 227, 244, 254, 266, 268, 284, 294, 300, 322, 400, 425, 474, 617, 626, 645, 655]}, "(0, 0, ζ)": {"ζ = 0": [0, 0, 0, 19, 77, 77, 86, 96, 105, 106, 122, 125, 130, 135, 135, 152, 175, 185, 191, 193, 223, 238, 251, 272, 283, 286, 290, 291, 322, 386, 424, 474, 610, 639, 658, 710], "ζ = 5/24*": [-8, 18, 20, 44, 65, 85, 88, 95, 98, 106, 125, 129, 133, 135, 135, 152, 178, 185, 187, 194, 211, 240, 249, 272, 283, 289, 291, 294, 323, 374, 436, 472, 610, 628, 671, 708], "ζ = 1/4*": [-8, 20, 21, 52, 62, 86, 89, 94, 96, 106, 126, 129, 134, 135, 136, 152, 179, 184, 185, 196, 208, 236, 252, 271, 283, 289, 291, 296, 324, 370, 439, 471, 610, 625, 675, 706], "ζ = 1/2": [15, 15, 43, 43, 88, 88, 91, 91, 93, 93, 128, 128, 134, 134, 151, 151, 177, 177, 191, 191, 215, 215, 266, 266, 284, 284, 296, 296, 344, 344, 460, 460, 614, 614, 694, 694]}}, "density_of_states": {"bin_width_cm-1": 40, "percent_of_modes": [2, 10, 14, 18, 8, 8, 8, 10, 4, 1, 2, 3, 0, 0, 0, 5, 5, 0], "percent_imaginary": 0.1}, "mean_frequency_cm-1": null, "zero_point_energy_meV_per_atom": null, "vibrational_entropy_J_per_K_mol_atoms": null, "isochoric_heat_capacity_J_per_K_mol_atoms": null}, "ground_state": {"method": "r²SCAN", "program": "our DFT code", "energy_above_hull_meV_per_atom": 41, "magnetic_order": "none"}, "notes_on_the_results": {"notes": ["There are imaginary modes at 2 of the 6 wavevectors that were calculated. The lowest calculated mode is 35i cm⁻¹ at the zone-boundary point q = (1, 0, 0) ≡ (0, 1, 0). It has 39% of its kinetic energy on La, 22% on Ba, 21% on Cu and 18% on O, and moves the atoms mostly along c. O moves furthest. So the crystal would distort at 0 K, unless zero-point motion prevents it. Heat can make such a structure stable, which harmonic phonons can't show.", "The sums over the modes don't count as values, since they need every mode to be real. With every imaginary mode, which is 0.1% of all, taken as a real one of the same size, the sums over the zone give a mean frequency of 241 cm⁻¹, a zero-point energy of 44.8 meV per atom, and at 298 K an entropy of 29.4 and a heat capacity of 21.7 J/(K·mol of atoms). The lowest gap in the spectrum runs from 484 to 599 cm⁻¹."]}, "run_times": {"this_property": ["Our DFT code, r²SCAN single point, 15 runs (12 atoms, 80 k-points): 14 to 26 s each on 4 vCPUs (AMD EPYC), summing to 5.8 min.", "Our DFT code, r²SCAN single point, 41 runs (24 atoms, 40 k-points): 13 to 29 s each on 16 vCPUs, summing to 12 min.", "Our DFT code, r²SCAN DFPT permittivity and Born charges with their ground state (12 atoms, 80 k-points, further k-points of its own for the field's response): 14 s on 16 vCPUs (AMD EPYC).", "phonopy, phonon spectrum and thermal properties from given force constants (12 atoms): 4 s on 4 vCPUs (AMD EPYC).", "phonopy, phonon density of states from given force constants (12 atoms): 3 s on 4 vCPUs (AMD EPYC).", "phonopy, phonon dispersion from given force constants (12 atoms): 1 s on 4 vCPUs (AMD EPYC).", "Together these used 3.7 vCPU-hours."]}}